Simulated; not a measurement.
{"material": "amorphous Pb₄₉Bi₂₈Ga₂₃ oxide", "family": "optical oxide films and glasses", "design": {"base": "Pb", "second": "Ga", "second_percent": 23, "third": "Bi", "third_percent": 28, "fourth": null, "fourth_percent": 0}, "nominal_atomic_percent": {"Bi": 12.42, "Ga": 10.2, "O": 55.65, "Pb": 21.73}, "method": "One cell of this glass, which learned potentials quenched from the melt and DFT then relaxed. One cell's values scatter about the glass's. Springs kept the hot anions from pairing. So fast a quench leaves more disorder than a real glass has, and the composition may really crystallise or unmix. VASP then calculated the cells in r²SCAN+rVV10 at one k-point, without spin. A cell counts as relaxed if no force is over 0.15 eV/Å. A learned potential proposes how the ions follow a strain or a field, and directions in which it slides are pinned. That can leave one cell's modulus a fifth too high. The moduli are Voigt's averages, an upper bound. Neighbours are counted within 1.32 times the cation's usual distance to its three nearest anions, and their means are over the cations. The mean bond length averages each kind of bond's median. The formation energy is from the elements' crystals and molecules, whose runs had their own cutoff and k-meshes, with no correction. The electrons' responses are plain r²SCAN's. The spectrum is of independent electrons on a finer mesh, with the empty bands raised by HSE06's shift. Tauc's line is fitted where α is 30,000 to 200,000 per cm, and no gap is given where it ends well below the cells' lowest transitions. The index is at 633 nm, from ε∞ in a finite field, with that spectrum's dispersion.", "check_against_measurements": {"summary": "Against measurements on dense films and bulk glasses of oxides and oxynitrides, this method's mean error, and its root-mean-square error in a change, were: density 1% low and 5% (45 cases); Young's modulus 18% low and 21% (29 cases); index 1% high and 3% (34 cases); dielectric constant κ 3% low and 37% (76 cases); Tauc gap 13% low and 23% (31 cases, and 1 with no value). Over amorphous materials of all sorts, they were 1% high and 2% for 50 bond lengths, and 1% high and 13% for 53 coordination numbers. No formation energy or thermal conductivity was compared.", "properties": {"density": {"bar": "met", "least_change_taken_as_resolved": "12%"}, "Young's modulus": {"bar": "missed, with an error in a change of 21% (23% among films), against a bar of 11% and 64% for predicting no change", "least_change_taken_as_resolved": "26%"}, "refractive index": {"bar": "missed, with an error in a change of 4.1% among films, against a bar of 3.5% and 19% for predicting no change", "least_change_taken_as_resolved": "7%"}, "dielectric constant κ": {"bar": "missed, with an error in a change of 37% (45% among films), against a bar of 15% and 90% for predicting no change", "least_change_taken_as_resolved": "57%"}, "Tauc gap": {"bar": "missed, with an error in a change of 23%, against a bar of 9% and 39% for predicting no change", "least_change_taken_as_resolved": "26%"}, "mean bond length": {"bar": "missed, with an error in a change of 2.7% among films, against a bar of 2% and 22% for predicting no change", "least_change_taken_as_resolved": "4%"}, "mean coordination number": {"bar": "missed, with an error in a change of 13% (15% among films), against a bar of 10% and 69% for predicting no change", "least_change_taken_as_resolved": "17%"}}}, "doubts": [], "atoms_in_the_cell": {"Bi": 12, "Ga": 10, "O": 55, "Pb": 22}, "density_g_per_cm3": 7.975, "youngs_modulus_gpa": 39.528, "mean_coordination": 4.318, "mean_bond_length_angstrom": 2.242, "formation_energy_ev_per_atom": -1.404, "static_dielectric_constant": 22.322, "refractive_index": 2.413, "tauc_gap_ev": 2.597, "bulk_modulus_gpa": 30.795, "shear_modulus_gpa": 15.368, "electronic_dielectric_constant": 5.307, "hse06_gap_between_levels_at_gamma_ev": 2.828, "failures": [], "structure_from_the_learned_potential": {"cubic_cell_side_angstrom": 12.434, "positions_angstrom": {"Bi": [[6.7, 9.598, 7.517], [5.546, 2.495, 2.828], [2.017, 9.093, 5.298], [3.997, 0.931, 12.418], [7.356, 11.65, 1.672], [1.892, 4.262, 7.027], [2.973, 9.282, 1.984], [1.271, 10.826, 11.724], [5.26, 3.903, 9.212], [8.3, 12.023, 9.838], [3.038, 5.036, 0.636], [8.064, 5.194, 3.497]], "Ga": [[8.669, 0.994, 4.048], [7.29, 4.208, 6.66], [1.861, 11.665, 7.727], [11.62, 1.449, 5.162], [2.804, 1.509, 8.78], [9.028, 1.714, 7.01], [8.65, 6.843, 6.765], [6.291, 4.479, 0.454], [1.455, 6.33, 2.995], [5.183, 10.357, 4.276]], "O": [[8.37, 10.636, 8.285], [3.114, 11.343, 0.061], [1.989, 10.828, 3.156], [7.965, 0.933, 5.762], [8.756, 11.71, 3.238], [2.501, 4.847, 3.388], [5.675, 2.73, 0.723], [0.303, 12.256, 1.006], [10.816, 1.177, 6.834], [0.984, 9.391, 0.92], [8.246, 9.935, 0.751], [5.657, 11.44, 8.055], [3.883, 4.759, 7.808], [9.236, 8.302, 10.404], [4.084, 8.907, 4.075], [6.791, 4.387, 4.906], [10.909, 5.415, 10.968], [4.946, 5.245, 11.888], [12.381, 5.725, 4.0], [2.717, 10.049, 7.77], [12.216, 8.907, 5.493], [2.376, 7.26, 6.35], [10.256, 1.898, 4.02], [6.306, 3.029, 7.646], [3.667, 6.84, 1.636], [6.107, 4.794, 2.334], [3.792, 7.583, 8.921], [9.03, 3.568, 6.879], [2.325, 6.075, 11.271], [7.407, 1.597, 2.814], [4.379, 11.896, 4.763], [7.281, 7.167, 3.272], [4.354, 0.716, 2.062], [4.298, 2.118, 9.601], [0.958, 6.03, 1.231], [2.857, 0.675, 7.095], [6.314, 10.214, 2.798], [1.558, 2.848, 8.591], [0.803, 5.477, 8.367], [9.624, 7.37, 0.921], [0.387, 2.848, 5.314], [10.023, 6.481, 7.974], [2.2, 8.985, 10.906], [7.178, 5.926, 7.347], [2.263, 2.092, 0.177], [0.049, 11.474, 7.717], [12.366, 12.241, 4.675], [10.275, 11.431, 10.037], [8.988, 1.228, 8.799], [2.322, 12.275, 9.548], [9.48, 6.148, 5.215], [8.56, 8.647, 6.647], [7.945, 5.192, 0.157], [6.58, 10.147, 5.498], [1.625, 8.11, 3.353]], "Pb": [[4.027, 10.587, 9.536], [0.154, 1.845, 0.431], [10.211, 9.178, 8.63], [4.13, 7.539, 11.104], [4.557, 6.822, 7.014], [10.908, 4.832, 6.616], [11.499, 0.686, 8.983], [11.135, 10.899, 5.99], [10.124, 9.283, 12.238], [1.582, 7.943, 8.507], [4.738, 6.326, 3.574], [8.982, 6.044, 9.984], [7.379, 7.633, 0.935], [10.182, 5.219, 0.637], [2.686, 0.417, 3.74], [8.22, 9.38, 4.136], [11.106, 7.546, 4.026], [0.545, 7.483, 11.986], [0.613, 4.465, 10.302], [5.374, 0.67, 6.546], [12.202, 10.896, 2.643], [0.551, 3.629, 3.322]]}}, "structure_relaxed_by_dft": {"cubic_cell_side_angstrom": 12.164, "positions_angstrom": {"Bi": [[6.648, 9.625, 7.384], [5.438, 2.688, 2.869], [2.085, 8.92, 5.186], [3.962, 0.851, 0.077], [7.143, 11.592, 1.574], [2.074, 4.061, 6.759], [2.798, 9.132, 1.778], [1.103, 10.668, 11.389], [5.391, 3.844, 9.102], [7.698, 11.971, 9.63], [2.839, 4.58, 0.568], [8.12, 5.278, 3.242]], "Ga": [[8.578, 1.136, 3.904], [7.075, 4.119, 6.339], [1.785, 11.458, 7.675], [11.503, 1.45, 5.218], [2.927, 1.443, 8.758], [8.842, 1.781, 6.906], [8.474, 6.731, 6.56], [6.14, 4.269, 0.197], [1.694, 6.07, 2.807], [5.093, 10.084, 4.149]], "O": [[8.363, 10.454, 8.321], [2.917, 11.007, 0.226], [1.888, 10.571, 3.073], [7.855, 0.967, 5.6], [8.634, 11.602, 3.067], [2.494, 4.334, 2.969], [5.145, 2.765, 0.725], [0.103, 12.019, 1.055], [10.64, 1.27, 6.85], [0.856, 9.107, 0.812], [8.111, 9.777, 0.759], [6.062, 11.686, 7.883], [3.898, 4.798, 7.897], [9.046, 8.205, 10.306], [4.114, 8.537, 3.986], [6.632, 4.345, 4.582], [10.556, 5.219, 10.704], [4.789, 5.084, 11.365], [0.205, 5.55, 4.02], [2.571, 9.798, 7.539], [11.983, 8.707, 5.509], [2.373, 7.034, 6.246], [10.206, 1.971, 3.99], [6.089, 2.893, 7.3], [3.332, 6.491, 1.629], [6.212, 4.782, 2.002], [3.812, 7.602, 8.837], [8.832, 3.608, 6.677], [2.035, 5.947, 10.919], [7.318, 1.769, 2.662], [4.029, 11.347, 4.855], [7.029, 7.175, 3.216], [4.462, 0.611, 2.163], [4.336, 2.12, 9.684], [0.747, 5.543, 1.211], [2.916, 0.657, 7.057], [6.195, 10.057, 2.657], [1.675, 2.763, 8.423], [0.697, 5.205, 7.927], [8.995, 6.444, 1.214], [0.558, 2.833, 5.288], [9.836, 6.438, 7.821], [2.109, 9.028, 10.428], [6.998, 5.809, 7.139], [2.203, 2.015, 0.284], [12.123, 11.244, 7.789], [0.058, 11.967, 4.733], [9.7, 11.522, 10.438], [8.751, 1.331, 8.699], [2.25, 12.001, 9.512], [9.328, 6.204, 4.991], [8.433, 8.556, 6.573], [7.742, 4.142, 11.543], [6.564, 10.1, 5.32], [1.511, 7.864, 3.249]], "Pb": [[3.856, 10.007, 9.402], [0.028, 1.84, 0.383], [10.085, 8.786, 8.431], [3.926, 7.22, 11.074], [4.565, 6.77, 6.938], [10.821, 4.807, 6.37], [11.106, 0.742, 9.073], [10.858, 10.664, 5.996], [9.955, 9.696, 11.744], [1.472, 7.65, 8.323], [4.829, 6.288, 3.541], [8.633, 5.963, 9.799], [7.193, 7.655, 0.849], [9.682, 4.423, 0.417], [2.641, 0.415, 3.716], [8.183, 9.284, 3.986], [11.19, 7.453, 3.78], [0.153, 7.043, 11.833], [0.59, 4.247, 9.927], [5.392, 0.791, 6.2], [11.816, 10.696, 2.688], [0.377, 3.498, 3.173]]}}, "run_times": ["melt and quench on the learned potential PET-MAD-S 1.6 (with VASP's single points, to correct its pressure), 6 runs (97 to 99 atoms): 6,489 to 8,166 s each on 4 vCPUs (AMD EPYC).", "r²SCAN+rVV10 relaxation in VASP, 6 runs (97 to 99 atoms): 2,520 to 9,710 s each on 16 vCPUs (AMD EPYC, Intel Xeon).", "r²SCAN response to a field in VASP, 3 runs (97 to 99 atoms): 2,571 to 4,457 s each on 16 vCPUs (AMD EPYC, Intel Xeon).", "r²SCAN response to a field in VASP (again, by damped steps, as the Born charges had missed their sum rule), with no result, 2 runs: 5,114 to 7,546 s each on 16 vCPUs (AMD EPYC).", "r²SCAN+rVV10 elastic constants in VASP, 6 runs (97 to 99 atoms): 2,502 to 3,547 s each on 16 vCPUs (AMD EPYC, Intel Xeon).", "HSE06 levels in VASP, 4 runs (97 to 99 atoms): 284 to 557 s each on 16 vCPUs (AMD EPYC).", "r²SCAN optical spectrum in VASP, 4 runs (97 to 99 atoms): 820 to 1,551 s each on 16 vCPUs (AMD EPYC, Intel Xeon).", "r²SCAN response to a field in VASP (again, by damped steps, as the Born charges had missed their sum rule) (97 atoms): 2,926 s on 16 vCPUs (Intel Xeon).", "r²SCAN+rVV10 force constants in VASP, 2 runs (97 to 99 atoms): 1,605 to 1,966 s each on 16 vCPUs (AMD EPYC).", "r²SCAN response to a field in VASP, with no result: 20,868 s on 16 vCPUs (AMD EPYC)."]}